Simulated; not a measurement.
{"formula": "Cu3AsSe4", "space_group": "I-42m", "property": "optical response and colour of a metal", "method": {"name": "r²SCAN", "program": "dft", "known_error": "In our tests on 21 metals, its reflectance near 633 nm missed the measured one by 4 percentage points in the median, but by 19 to 28 in copper, TiN and AuAl₂, and in an earlier test by 38 in VN."}, "notes": ["The spectrum is that of independent particles, without local fields or spin–orbit coupling. The free electrons' damping isn't calculated, but taken as 0.1 eV. The transitions between bands are smeared by 0.1 eV, and their lifetimes, which would smooth peaks and dips, are left out.", "A reflectance is a flat surface's at normal incidence, and the colour is that of its mirror reflection in daylight. They and ε are means over polarisations. The film is free-standing and has that mean ε, and the sunlight is AM1.5G. The sphere is far smaller than the wavelength, and a value for a range is a mean over photon energy.", "r²SCAN puts the filled d bands of Cu too high, so any transitions from them begin too low, in a true metal by some tenths of an eV.", "The lowest plasmon is taken as the first energy at which ε₁ rises through zero with an ε₂ under 2, or under 5 if that zero is sharp. The strongest peak of energy loss can lie far higher. Over 8 eV ε₁ often grazes zero, so the plasmon can be many eV wide, and another zero could have counted. Its energy hasn't been tested against measurement.", "The remaining notes are on the crystal's structure and ground state.", "r²SCAN puts Cu's and Ag's filled d levels too high, so such a compound's gap is typically 0.6 to 1.1 eV too narrow, and can close."], "caution": "The crystal's structure or ground state is in some doubt; see the notes after the results.", "values": {"unscreened_plasma_energy_of_free_electrons_eV": 1.87, "least_unscreened_plasma_energy_over_polarisations_eV": 1.72, "polarisation_of_plasmon_and_onset": "across c", "lowest_plasmon_eV": 17.19, "interband_onset_eV": null, "reflectance_percent": {"450 nm": 34, "550 nm": 34, "633 nm": 33, "650 nm": 33}, "permittivity_at_633_nm": {"ε1": 7.5, "ε2": 8.1}, "interband_ε2": {"0.5 eV": 33, "0.75 eV": 20, "1 eV": 9.6, "1.25 eV": 7.5, "1.5 eV": 5.8, "2 eV": 7.9, "3 eV": 8.9, "5 eV": 4.7}, "colour_CIELAB": {"L*": 65, "a*": -1, "b*": -1, "C*": 2}, "sunlight_absorbed_by_an_opaque_piece_percent": 65, "daylight_through_a_10_nm_film_percent": 44, "width_of_hyperbolic_range_eV": 0.0, "absorption_of_a_small_sphere_in_water_um2_per_um3": {"400 to 700 nm": 14, "700 to 1350 nm": 8.7}, "mean_interband_ε2_from_800_to_2500_nm": 14}, "structure": {"cell": {"a": 5.567, "c": 11.045}, "sites": [["Cu", "2a", 0, 0, 0], ["Cu", "4d", 0, 0.5, 0.25], ["As", "2b", 0, 0, 0.5], ["Se", "8i", 0.2463, 0.2463, 0.1289]], "relaxed_in": "r²SCAN", "starting_structure": "a calculated one from the Materials Project"}, "ground_state": {"method": "r²SCAN", "program": "dft", "energy_above_hull_meV_per_atom": 0, "magnetic_order": "none"}, "notes_on_the_results": {"notes": ["The free electrons' plasma energy is 1.87 eV (1.9 across c and 1.7 along c). The plasmon is given for light polarised across c, where the crystal conducts best. That polarisation's ε₁ first rises through zero at 0.27 eV, but with an ε₂ of 35 that is too damped to count as a plasmon. The lowest zero that is sharp, or has little loss, is the plasmon at 17.19 eV.", "Up to 8 eV, the mean ε₂ of the transitions between bands has local peaks of 34 at 0.5 eV, 9.4 at 2.5 eV and 10 at 6.2 eV. For light polarised across c, the ε₂ of the transitions between bands is already over 1 at 0.3 eV, the lowest energy that is looked at, so no onset is given. A clear window, in which it stays under 1 just above the plasmon, is looked for only where the plasmon lies under 5 eV.", "At 633 nm, depending on the polarisation, it reflects 31% across c and 36% along c, a contrast of 5 points.", "Between 0.5 and 5 eV, a small sphere of it in water absorbs with its most prominent peak at 4.80 eV, where its cross-section for each volume is 38 μm² per μm³ and ε is 2.8 + 5.8i for the polarisation that absorbs most. The sphere's plasmon needs ε₁ near −3.5 and a small ε₂.", "From 6.39 eV to 6.65 eV, ε₁ is negative for one polarisation and positive for another, and that is the widest of several such stretches. But to count as hyperbolic it has to be larger in size than ε₂ in both, and no such range is 0.05 eV wide. Within that stretch it comes nearest at 6.46 eV, where ε is 0.64 + 8.5i across c and −0.69 + 9.3i along c.", "The remaining notes are on the crystal's structure and ground state.", "Learned potentials relaxed some other structures of this formula and put them higher, and DFT didn't calculate them, so one may still be lower."]}, "run_times": {"this_property": ["r²SCAN single point with independent-particle optics (8 atoms, 392 k-points, 49 empty bands): 11 min on 4 vCPUs (AMD EPYC)."]}}